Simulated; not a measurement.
{"formula": "C5H4MgN2O5", "space_group": "P2_1", "property": "electric field gradients and quadrupole couplings", "method": {"name": "r²SCAN+rVV10", "program": "dft", "known_error": "In our tests on 74 crystals, 83 quadrupole couplings of various elements lay typically 10% from the measured ones, and within 25% four times in five, though small ones can be far off."}, "notes": ["The gradients are for atoms at rest. Vzz is the tensor's principal value of largest size. A coupling is the size of eQVzz/h, for the isotope's tabulated quadrupole moment Q (Stone, IAEA, INDC(NDS)-0833, 2021). A site's number counts its element's sites in the structure's order.", "Our tests had no ²H, and no ¹⁴N in a molecule. Where water or a CH₃, NH₃ or NH₄ group turns, a measured coupling is an average, and can be far smaller.", "The remaining notes are on the crystal's structure and ground state.", "The gap in r²SCAN+rVV10 is typically 20 to 30% too narrow, by our tests."], "caution": "Some of these results are doubtful; see the notes after them.", "structure": {"cell": {"a": 7.001, "b": 7.41, "c": 7.285, "beta": 118.68}, "sites": [["Mg", "2a", 0.21, 0.0005, 0.3425], ["C", "2a", 0.0596, 0.6748, 0.058], ["C", "2a", 0.1274, 0.2858, 0.6001], ["C", "2a", 0.1581, 0.1817, 0.9588], ["C", "2a", 0.2343, 0.2272, 0.8213], ["C", "2a", 0.5046, 0.1403, 0.1237], ["O", "2a", 0.0423, 0.8784, 0.4714], ["O", "2a", 0.0755, 0.5901, 0.9172], ["O", "2a", 0.2218, 0.2389, 0.4959], ["O", "2a", 0.2211, 0.7524, 0.2102], ["O", "2a", 0.4805, 0.4618, 0.4262], ["N", "2a", 0.3282, 0.1251, 0.1444], ["N", "2a", 0.454, 0.1976, 0.9305], ["H", "2a", 0.3299, 0.6165, 0.7572], ["H", "2a", 0.3782, 0.3796, 0.4396], ["H", "2a", 0.3976, 0.5701, 0.3582], ["H", "2a", 0.4363, 0.7191, 0.1228]], "relaxed_in": "r²SCAN+rVV10", "starting_structure": "a measured one from the Crystallography Open Database"}, "values": {"sites": {"Mg": {"Vzz_1e21_V_per_m2": 0.74, "asymmetry": 0.47, "isotope": "25Mg", "quadrupole_coupling_size_MHz": 3.54, "highest_NQR_line_MHz": 1.02}, "C1": {"Vzz_1e21_V_per_m2": 3.61, "asymmetry": 0.33}, "C2": {"Vzz_1e21_V_per_m2": 3.54, "asymmetry": 0.18}, "C3": {"Vzz_1e21_V_per_m2": -1.34, "asymmetry": 0.15}, "C4": {"Vzz_1e21_V_per_m2": -1.99, "asymmetry": 0.46}, "C5": {"Vzz_1e21_V_per_m2": -2.33, "asymmetry": 0.3}, "O1": {"Vzz_1e21_V_per_m2": -13.8, "asymmetry": 0.45, "isotope": "17O", "quadrupole_coupling_size_MHz": 8.53, "highest_NQR_line_MHz": 2.47}, "O2": {"Vzz_1e21_V_per_m2": -12.7, "asymmetry": 0.51, "isotope": "17O", "quadrupole_coupling_size_MHz": 7.89, "highest_NQR_line_MHz": 2.26}, "O3": {"Vzz_1e21_V_per_m2": -14.0, "asymmetry": 0.65, "isotope": "17O", "quadrupole_coupling_size_MHz": 8.67, "highest_NQR_line_MHz": 2.43}, "O4": {"Vzz_1e21_V_per_m2": -11.8, "asymmetry": 0.85, "isotope": "17O", "quadrupole_coupling_size_MHz": 7.32, "highest_NQR_line_MHz": 1.99}, "O5": {"Vzz_1e21_V_per_m2": -14.0, "asymmetry": 0.72, "isotope": "17O", "quadrupole_coupling_size_MHz": 8.66, "highest_NQR_line_MHz": 2.4}, "N1": {"Vzz_1e21_V_per_m2": -6.74, "asymmetry": 0.22, "Vzz_axis": "at 51° to its shortest bond (to C)", "isotope": "14N", "quadrupole_coupling_size_MHz": 3.33, "highest_NQR_line_MHz": 2.68}, "N2": {"Vzz_1e21_V_per_m2": -3.44, "asymmetry": 0.69, "Vzz_axis": "at 90° to the line to its nearest atom, an H", "isotope": "14N", "quadrupole_coupling_size_MHz": 1.7, "highest_NQR_line_MHz": 1.57}, "H1": {"Vzz_1e21_V_per_m2": 2.9, "asymmetry": 0.08, "isotope": "2H", "quadrupole_coupling_size_MHz": 0.2, "highest_NQR_line_MHz": 0.154}, "H2": {"Vzz_1e21_V_per_m2": 3.4, "asymmetry": 0.13, "isotope": "2H", "quadrupole_coupling_size_MHz": 0.235, "highest_NQR_line_MHz": 0.184}, "H3": {"Vzz_1e21_V_per_m2": 3.63, "asymmetry": 0.13, "isotope": "2H", "quadrupole_coupling_size_MHz": 0.251, "highest_NQR_line_MHz": 0.196}, "H4": {"Vzz_1e21_V_per_m2": 2.89, "asymmetry": 0.13, "isotope": "2H", "quadrupole_coupling_size_MHz": 0.2, "highest_NQR_line_MHz": 0.156}}}, "ground_state": {"method": "r²SCAN+rVV10", "program": "dft", "energy_above_hull_meV_per_atom": 123, "magnetic_order": "none"}, "notes_on_the_results": {"notes": ["By Löwdin's projections, N1's p orbital along the axis of Vzz holds 1.58 electrons, and the two across it 1.21 each on average; N2's p orbital along the axis of Vzz holds 1.45 electrons, and the two across it 1.25 each on average. These counts move charge from anions to cations, so they compare only between sites with like neighbours, and to about 0.03 electron. In our tests such counts followed large changes of a gradient, but not always those of about 10%.", "Where the asymmetry is near 1, Vzz's sign and axis say little."]}, "run_times": {"this_property": ["r²SCAN+rVV10 single point with electric field gradients (34 atoms, 120 k-points): 16 s on 16 vCPUs (AMD EPYC).", "r²SCAN+rVV10 single point (34 atoms, 120 k-points): 21 s on 16 vCPUs (AMD EPYC).", "Together these used 9.9 vCPU-minutes."]}}